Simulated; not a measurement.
{"formula": "Sn2P2Se6", "space_group": "P2_1/c", "property": "point defect", "of": {"defect": "Sb on Se's site", "site": ["Se", "4e", 0.2912, 0.6985, 0.9646]}, "method": {"name": "r²SCAN+rVV10 supercell at one k-point, searched from several starting structures in PBEsol, corrected for its size, and set against HSE06's band edges", "program": "VASP 6.6.1, with our DFT code for the band edges and the permittivity, and pydefect 0.10.1 for the correction", "known_error": "Twenty-four acceptors' levels were 0.26 eV from measured ones on average, and mostly too deep; formation energies were 0.5 eV off for Schottky and Frenkel pairs, nearly all in halides, and a like calculation of neutral oxygen vacancies was 0.8 eV off."}, "notes": ["Charges from +3 to −1 were calculated, in a supercell of 60 atoms whose images lie 10.3 Å apart. There, at one mean-value k-point, away from Γ, VASP relaxed 20 defect structures with PBEsol, and then, with r²SCAN+rVV10, the best at each charge that the defect held. A relaxation stops, often at its first step in the second functional, once it is predicted to gain under 4 meV more in the first or 8 meV in the second, and that gain is counted. One that runs out of steps may have up to 50 meV left. The size correction (after Kumagai and Oba) uses a static permittivity of 29 to 60 by axis. Of three sites it is on the one that is lowest at a charge of −1, by 0.34 and 0.38 eV in PBEsol. Its other charges were started only there, and on another site its levels may differ.", "Only the nearest neighbours are listed, so longer bonds may be left out.", "The remaining notes are on the crystal's structure and ground state.", "The gap in r²SCAN+rVV10 is typically 20 to 30% too narrow, by our tests."], "caution": "Some of these results are doubtful; see the notes after them.", "structure": {"cell": {"a": 6.852, "b": 7.673, "c": 11.909, "beta": 124.36}, "sites": [["Sn", "4e", 0.2482, 0.128, 0.2891], ["P", "4e", 0.1224, 0.6062, 0.0673], ["Se", "4e", 0.1048, 0.1881, 0.9412], ["Se", "4e", 0.2912, 0.6985, 0.9646], ["Se", "4e", 0.3783, 0.0065, 0.7669]], "relaxed_in": "r²SCAN+rVV10", "starting_structure": "a measured one from the Crystallography Open Database"}, "values": {"host_band_gap_eV": 1.71, "stable_charges": [3, -1], "further_charges_may_be_stable": true, "transition_levels": [{"charges": "+3/-1", "above_valence_band_eV": 0.56, "below_conduction_band_eV": 1.15}], "formation_energy_with_fermi_level_at_valence_band_top_eV": {"+3": -0.1, "+2": 0.76, "+1": 1.31, "-1": 2.14}, "formation_energy_with_fermi_level_in_mid_gap_eV": 1.29, "growth_for_these_energies": {"favours_the_defect": "most", "chemical_potentials_from_elements_at_0_K_eV": {"Sb": -0.43, "Se": -0.2}, "in_equilibrium_with": ["the phases into which the crystal would decompose, in its place", "elemental P", "solid SnSe₂ from the Materials Project", "solid SnP₂Se₆ (structure by analogy)", "solid Sb₂Se₃ from the Materials Project"]}}, "ground_state": {"method": "r²SCAN+rVV10", "program": "our DFT code", "energy_above_hull_meV_per_atom": 12, "magnetic_order": "none"}, "notes_on_the_results": {"notes": ["Aligned by the mean electrostatic potential, HSE06's valence-band top lies 0.19 eV below r²SCAN+rVV10's, and its conduction-band bottom 0.17 eV above r²SCAN+rVV10's, whose gap is 1.35 eV with the supercell's settings. These values leave out spin–orbit coupling, which narrows the ground state's gap by 0.03 eV. Unless it is said below, a deep level stays put while those edges move, so its depth changes by that edge's shift.", "The level (+3/−1) takes more than one electron at once (negative U), and there the charge +2 lies 0.30 eV higher, +1 lies 0.28 eV higher and 0 lies 0.04 eV higher with its hole self-trapped (and its self-interaction taken out).", "At a charge of −1, it has 1 P at 2.52 Å and 1 Sn at 3.06 Å, where Se had 1 P at 2.22 Å and 1 Sn at 2.90 Å, and lies 0.4 Å off the site. At a charge of +3, it has 4 Se at 2.69 to 3.22 Å, where Se had 1 P at 2.22 Å (of which 1 P is now 3.72 Å away), and lies 1.9 Å off the site, and one Sn atom has moved 0.9 Å away from the defect's site.", "At a charge of +1 it or the atoms near it can rearrange, but the best such structure that was found misses being stable by 0.28 eV where it comes nearest: it has 2 Se at 2.72 Å, 1 P at 3.11 Å and 1 Sn at 3.27 Å, where Se had 1 P at 2.22 Å and 1 Sn at 3.17 Å, and lies 1.2 Å off the site, and one Sn atom has moved 0.9 Å away from the defect's site.", "These energies put the crystal 12 meV per atom above its competing phases of other formulas, which is within the functional's error, so it is taken as level with them, which narrows the chemical potentials' range or fixes them.", "The following capture's numbers are only for information, and aren't settled, since one of its two states is never stable. At a charge of 0 the defect can capture an electron from the conduction-band bottom, which frees 1.20 eV. The atoms then move, by 4.7 amu^½ Å in mass-weighted distance, and give 0.29 eV to phonons, so the emission peaks at 0.91 eV. Of that relaxation, 0.12 eV is the correction for the cell's size, mostly for the ions' polarisation beyond it. The motion and its forces are only those within the cell. By the forces that set off that motion, the phonons' mean energy is 21 meV, and so the Huang–Rhys factor is 13. That makes the band 0.18 eV wide at half its height in the cold, and 0.30 eV at 300 K. The two states' parabolas cross 0.72 eV up, which is the classical barrier to capture without light. Any error in HSE06's gap passes into these energies. This capture is at the level (0/−1), 0.52 eV above the valence-band top and 1.20 eV below the conduction-band bottom. That isn't among the levels above, since the state at a charge of 0 misses being stable by 0.04 eV where it comes nearest. In that state the hole traps itself. 31% of its orbital is on one Sb, with 19% in all on two Sn and 9% on one Se, up to 5.8 Å away. The Sb's bond to P, of 2.52 Å, lengthens by 0.03 Å.", "With the Fermi level at the valence-band top, the formation energy is 1.62 eV at a charge of 0. By these runs that charge is never stable.", "With the Fermi level less than 0.03 eV above the valence-band top its energy is below zero, so it would form until it had pushed the Fermi level back.", "Another form of this crystal is 2 meV per atom lower, so this one may be unstable to a distortion that this supercell can't hold."]}, "run_times": {"this_property": ["Our DFT code, r²SCAN single point (20 atoms, 24 k-points): 20 s on 4 vCPUs (AMD EPYC).", "Our DFT code, r²SCAN single point (20 atoms, 72 k-points): 13 s on 16 vCPUs (AMD EPYC).", "Our DFT code, r²SCAN single point with band energies, 3 runs (20 atoms, 24 k-points): from 14 s (bands at 44 k-points) to 22 s (bands at 71 k-points) on 16 vCPUs (AMD EPYC), summing to 52 s.", "Our DFT code, HSE06 single point with band energies (20 atoms, 36 k-points, bands at 6 k-points): 5.8 min on 32 vCPUs (AMD EPYC).", "Our DFT code, r²SCAN single point with band energies (20 atoms, 36 k-points, bands at 4 k-points): 24 s on 4 vCPUs (AMD EPYC).", "Our DFT code, r²SCAN DFPT Γ-point phonons, permittivity and Born charges with their ground state (20 atoms, 36 k-points, further k-points of its own for the field's response): 3.4 min on 16 vCPUs (AMD EPYC).", "Our DFT code, r²SCAN DFPT Γ-point phonons with their ground state (20 atoms, 120 k-points): 3.2 min on 16 vCPUs (AMD EPYC).", "pydefect, finite-size charge corrections, 44 runs: 2 to 3 s each on 4 vCPUs, summing to 95 s.", "Its runs, timed or not, include those on the perfect crystal, and any on an element, but not those behind its hull of competing phases."]}}